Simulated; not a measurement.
{"formula": "MgGeSb2", "space_group": "I-42d", "property": "point defect", "of": {"defect": "Mg on Ge's site"}, "method": {"name": "r²SCAN+rVV10 supercell at one k-point, searched from several starting structures in PBEsol, corrected for its size, and set against HSE06's band edges", "program": "VASP 6.6.1, with our DFT code for the band edges and the permittivity, and pydefect 0.10.1 for the correction"}, "notes": ["Charges from 0 to −2 were calculated, in a supercell of 48 atoms whose images lie 11.8 Å apart. There, at one mean-value k-point, away from Γ, VASP relaxed eight defect structures with PBEsol, and then, with r²SCAN+rVV10, the best at each charge that the defect held. A relaxation stops, often at its first step in the second functional, once it is predicted to gain under 4 meV more in the first or 8 meV in the second, and that gain is counted. One that runs out of steps may have up to 50 meV left. The size correction (after Kumagai and Oba) uses a static permittivity of 14.1 to 14.9 by axis.", "Only the nearest neighbours are listed, so longer bonds may be left out.", "The remaining notes are on the crystal's structure and ground state.", "Without spin–orbit coupling, a narrow gap in r²SCAN+rVV10 of a compound of Sb, Te, Hg or Tl can be too wide as well as too narrow.", "With spin–orbit coupling a gap in r²SCAN+rVV10 is usually too narrow, so it needn't be nearer the real one than the gap without."], "caution": "Some of these results are doubtful; see the notes after them.", "structure": {"cell": {"a": 6.41, "c": 12.089}, "sites": [["Mg", "4a", 0, 0, 0], ["Ge", "4b", 0, 0, 0.5], ["Sb", "8d", 0.2717, 0.25, 0.125]], "relaxed_in": "r²SCAN+rVV10", "starting_structure": "a calculated one from the Alexandria database"}, "values": {"host_band_gap_eV": 1.0, "stable_charges": [0, -1, -2], "further_charges_may_be_stable": true, "transition_levels": [{"charges": "0/-1", "above_valence_band_eV": null, "below_conduction_band_eV": null}, {"charges": "-1/-2", "above_valence_band_eV": 0.22, "below_conduction_band_eV": 0.77}], "formation_energy_with_fermi_level_at_valence_band_top_eV": {"0": null, "-1": 1.53, "-2": 1.75}, "formation_energy_with_fermi_level_in_mid_gap_eV": 0.75, "growth_for_these_energies": {"favours_the_defect": "most", "chemical_potentials_from_elements_at_0_K_eV": {"Mg": -0.82, "Ge": 0.0}, "in_equilibrium_with": ["the phases into which the crystal would decompose, in its place", "elemental Ge", "elemental Sb", "solid Mg₃Sb₂ from the Materials Project"]}, "unpaired_electrons": {"-1": 1, "-2": 0}}, "ground_state": {"method": "r²SCAN+rVV10", "program": "our DFT code", "energy_above_hull_meV_per_atom": 94, "magnetic_order": "none"}, "notes_on_the_results": {"notes": ["Aligned by the mean electrostatic potential, HSE06's valence-band top lies 0.16 eV below r²SCAN+rVV10's, and its conduction-band bottom 0.10 eV above r²SCAN+rVV10's, whose gap is 0.73 eV with the supercell's settings. These values leave out spin–orbit coupling, which narrows the ground state's gap by 0.16 eV. Unless it is said below, a deep level stays put while those edges move, so its depth changes by that edge's shift.", "The level (0/−1) isn't given: a further hole may well be held like the one before it, but this method can't show how deeply. It isn't known whether the defect can turn positive. At a charge of −1 the hole has a wide orbital made of the band's own states, so that hole's energy is counted from the valence-band top, and moves with it from r²SCAN to HSE06.", "At a charge of −2, it has 4 Sb at 2.74 Å, where Ge had 4 Sb at 2.64 Å. At a charge of −1, with one unpaired electron and 41% of the atoms' spin on three Sb, it has 4 Sb at 2.73 to 2.79 Å, where Ge had 4 Sb at 2.64 Å.", "These energies put the crystal 94 meV per atom above its competing phases of other formulas, so it is taken as level with them, which narrows the chemical potentials' range or fixes them.", "The following capture's numbers are only for information, and aren't settled, since a carrier has a wide orbital, which so small a cell confines. At a charge of −1 the defect can capture an electron from the conduction-band bottom, which frees 0.77 eV. The atoms then move, by 2.0 amu^½ Å in mass-weighted distance, and give 0.08 eV to phonons, so the emission peaks at 0.69 eV. Of that relaxation, 0.03 eV is the correction for the cell's size, mostly for the ions' polarisation beyond it. The motion and its forces are only those within the cell. They relax too little within the cell for the phonons' energy to be told from noise, but by a classical estimate the band is 0.15 eV wide at half its height at 300 K. As it came, that energy is 24 meV, for a Huang–Rhys factor of 3.4, which is only for information. The two states' parabolas cross 1.5 eV up, which is the classical barrier to capture without light. Any error in HSE06's gap passes into these energies.", "These further numbers aren't settled. By r²SCAN+rVV10's own states, at 0, −1 and −2, (0/−1) lies 0.03 eV inside the valence band. A carrier in a wide orbital is counted from its band edge there, and moves with it from r²SCAN to HSE06. The energy of so spread a hole depends on the cell. At its one k-point, the perfect crystal's highest filled level lies 0.34 eV below the valence-band top.", "These numbers aren't settled, and are only for information. With the Fermi level at the valence-band top, the formation energy came out at 1.51 eV or less at a charge of 0. A bound isn't a run's energy, but that of the next charge with a weakly bound carrier added.", "With the Fermi level less than 0.12 eV below the conduction-band bottom its energy is below zero, so it would form until it had pushed the Fermi level back. No growth is in equilibrium with so unstable a crystal. Its own atoms' chemical potentials are on average 0.09 eV higher than those that are used, and one element's may be many times that, which would shift the formation energies, but not the levels."], "on_the_method": {"known_error": "This sort of defect wasn't checked systematically, but donors' levels deeper than 0.1 eV were 0.4 eV from measured ones on average, and anion vacancies' 0.6 eV; formation energies were 0.5 eV off for Schottky and Frenkel pairs, nearly all in halides, and a like calculation of neutral oxygen vacancies was 0.8 eV off."}}, "run_times": {"this_property": ["Our DFT code, r²SCAN single point, 2 runs (8 atoms): 8 s (36 k-points) and 11 s (147 k-points) on 4 vCPUs (AMD EPYC).", "Our DFT code, r²SCAN single point with band energies, 2 runs (8 atoms, 5×5×5 k-mesh): 9 s (bands at 7 k-points) and 21 s (bands at 61 k-points) on 4 vCPUs (AMD EPYC).", "Our DFT code, HSE06 single point with band energies (8 atoms, 75 k-points, bands at 3 k-points): 64 s on 16 vCPUs (AMD EPYC).", "Our DFT code, r²SCAN single point with band energies (8 atoms, 75 k-points, bands at 4 k-points): 7 s on 4 vCPUs (AMD EPYC).", "Our DFT code, r²SCAN DFPT Γ-point phonons, permittivity and Born charges with their ground state (8 atoms, 147 k-points, further k-points of its own for the field's response): 59 s on 16 vCPUs (AMD EPYC).", "pydefect, finite-size charge corrections, 9 runs: 2 to 3 s each on 4 vCPUs (AMD EPYC), summing to 24 s.", "Its runs, timed or not, include those on the perfect crystal, and any on an element, but not those behind its hull of competing phases."]}}